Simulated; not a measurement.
{"formula": "CdMn2O4", "space_group": "I4_1/amd", "property": "a calculation that gave no result", "of": {"calculation": "magnetocrystalline anisotropy", "settings": {"functional": "r2SCAN", "self-consistent": false}}, "method": {"name": "magnetocrystalline anisotropy, for the crystal as relaxed in r²SCAN+U (U = 1.7 eV on Mn)", "program": "dft"}, "notes": ["The remaining notes are on the crystal's structure and ground state.", "In our tests on oxides, the gap in r²SCAN with a U missed measured ones by 0.5 eV on average, and was about as often too wide as too narrow.", "r²SCAN+U can choose the wrong magnetic order, or give one to a crystal that really has none."], "caution": "The crystal's structure or ground state is in some doubt; see the notes after the results.", "structure": {"origin_choice": 2, "cell": {"a": 5.837, "c": 9.866}, "sites": [["Cd", "4a", 0, 0.75, 0.125], ["Mn", "8d", 0, 0, 0.5], ["O", "16h", 0, 0.0335, 0.2656]], "relaxed_in": "r²SCAN+U (U = 1.7 eV on Mn)", "starting_structure": "a calculated one from the Materials Project"}, "ground_state": {"method": "r²SCAN+U", "program": "dft", "energy_above_hull_meV_per_atom": 0, "magnetic_order": "antiferromagnetic"}, "notes_on_the_results": {"notes": ["The anisotropy is not settled, since the spins' response to spin–orbit coupling comes out unstable. An unstable response may be the method's fault, or the calculated collinear order may be no minimum.", "The remaining notes are on the crystal's structure and ground state.", "Learned potentials relaxed some other structures of this formula and put them higher, and DFT didn't calculate them, so one may still be lower.", "In its magnetic order, a distortion strains the crystal by up to 0.6%, which is averaged out in the structure that is given."]}, "run_times": {"this_calculation": ["r²SCAN single point with force-theorem magnetic anisotropy, stopped by an error, 3 runs (14 atoms, 4×4×4 k-mesh, spin-polarised): 21 to 65 s each on 16 vCPUs (AMD EPYC), summing to 2.3 min."]}}